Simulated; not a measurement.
{"formula": "Ge7Si25", "space_group": "P1", "property": "surface energy and band edges", "of": {"face": "(0 0 1)", "terminations": ["4 Si, with 4 Si at 1.91 Å, 4 Si at 3.81 Å and Ge2Si2 at 5.76 Å beneath it as cut", "Ge3Si, with GeSi3 at 1.98 Å beneath it as cut"]}, "method": {"name": "r²SCAN on a slab, with HSE06 for the band edges that are marked so", "program": "dft", "known_error": "In our tests on ten faces, ionisation energies were on average 0.4 eV off in HSE06 and 0.8 in r²SCAN, and up to 1.1 and 1.7 too low (MgO), and seven faces' affinities 0.3 and 0.4 eV off on average, and up to 0.9 and 1.2; the surface energy is untested."}, "notes": ["The band edges given are the crystal's own.", "Broken Ge–Si and Si–Si bonds may be left dangling, and a face that rebonds can have a far lower energy and other band edges.", "The surface stress is rough: in our test on one face of a metal, it went from 0.8 to 1.9 N/m with the mesh and the thickness.", "The cut breaks 7.0 Ge–Si (2.39 to 2.40 Å) and 2.3 Si–Si (2.37 Å) bonds per nm², for the two new faces together.", "The slab's two sides differ, so its energy and stress are their means, and any pair of numbers is in the order of the terminations.", "The slab is bare and stoichiometric. A learned potential (PET-OMat) chose its cut and starting positions, from which r²SCAN relaxed it, with its middle held. A reconstruction may have been missed."], "caution": "Some of these results are doubtful; see the notes after them.", "structure": {"cell": {"a": 6.721, "b": 6.722, "c": 15.523, "alpha": 90, "beta": 90, "gamma": 70.53}, "sites": [["Ge", "1a", 0, 0, 0], ["Ge", "1a", 0.0003, 0.5004, 0.1248], ["Ge", "1a", 0.3725, 0.873, 0.7513], ["Ge", "1a", 0.3789, 0.8723, 0.2521], ["Ge", "1a", 0.8712, 0.3775, 0.2544], ["Ge", "1a", 0.8729, 0.3722, 0.751], ["Ge", "1a", 0.9951, 0.9949, 0.2534], ["Si", "1a", -0.0001, 0.4999, 0.3804], ["Si", "1a", -0.0005, 0.4994, 0.625], ["Si", "1a", -0.0003, 0.4998, 0.8767], ["Si", "1a", 0.3733, 0.3736, 0.3782], ["Si", "1a", 0.373, 0.3732, 0.6259], ["Si", "1a", 0.3732, 0.3735, 0.8771], ["Si", "1a", 0.3729, 0.8734, 0.5022], ["Si", "1a", 0.3786, 0.8727, 0.0012], ["Si", "1a", 0.3792, 0.3729, 0.1258], ["Si", "1a", 0.4953, 0.4953, 0.2525], ["Si", "1a", 0.4949, 0.4948, 0.7514], ["Si", "1a", 0.5003, 0.0002, 0.1249], ["Si", "1a", 0.4998, -0.0002, 0.3795], ["Si", "1a", 0.4995, -0.0004, 0.625], ["Si", "1a", 0.4999, -0.0003, 0.8775], ["Si", "1a", 0.5, 0.4998, 0.0009], ["Si", "1a", 0.4995, 0.4995, 0.5021], ["Si", "1a", 0.8705, 0.8768, 0.1257], ["Si", "1a", 0.8716, 0.3773, 0.9991], ["Si", "1a", 0.8722, 0.8719, 0.3808], ["Si", "1a", 0.8722, 0.8718, 0.8747], ["Si", "1a", 0.8733, 0.3726, 0.5026], ["Si", "1a", 0.8728, 0.8726, 0.6259], ["Si", "1a", 0.9948, 0.9947, 0.7506], ["Si", "1a", 0.9995, 0.9994, 0.503]], "relaxed_in": "r²SCAN", "starting_structure": "a calculated one from the Open Quantum Materials Database", "slab": {"atoms": 64, "thickness_A": 31.0, "surface_cell": {"a": 6.72, "b": 6.72, "gamma": 70.5}}}, "values": {"mean_surface_energy_J_per_m2": 1.61, "ionisation_energy_eV": [5.26, 4.88], "electron_affinity_eV": [4.56, 4.17], "ionisation_energy_hse06_eV": [5.42, 5.1], "electron_affinity_hse06_eV": [4.36, 4.04], "work_function_eV": [5.16, 4.77], "mean_tensile_surface_stress_averaged_over_directions_N_per_m": 0.6, "outer_atoms_move_out_from_slab_middle_A": [{"Si": {"least": -0.53, "greatest": 0.18}}, {"Ge": {"least": -0.43, "greatest": 0.41}, "Si": -0.49}]}, "ground_state": {"method": "r²SCAN", "program": "dft", "energy_above_hull_meV_per_atom": 6, "magnetic_order": "none"}, "notes_on_the_results": {"notes": ["The slab has no gap, because its faces have states of their own or charge passes between them. Moments or a larger reconstruction could open a gap and lower the energy.", "HSE06 was run on a mesh that is coarse for a slab with no gap, so its band edges are less sure.", "Another cut of this face gives 1.56 J/m², as the mean of its two sides.", "The remaining notes are on the crystal's structure and ground state.", "At its size, the gap in r²SCAN is typically 20 to 40% too narrow, by our tests, and can be under half the real one."]}, "run_times": {"this_property": ["The learned potential PET-OMat, first guess at the structure, which DFT may not use (32 atoms): 9 s on 4 vCPUs (AMD EPYC).", "The learned potential PET-OMat, screening and relaxations of candidate slabs, 4 runs: from 41 s (at most 128 atoms, 1 face) to 4.4 min (at most 128 atoms, 15 faces) on 16 vCPUs, summing to 8.7 min.", "r²SCAN single point, 31 runs: from 11 s (32 atoms, 9 k-points, cell with vacuum) to 4.8 min (96 atoms, 36 k-points, cell with vacuum) on 16 vCPUs (AMD EPYC), summing to 63 min.", "r²SCAN relaxation in a fixed cell, 14 runs (cell with vacuum): from 29 s (32 atoms, 16 k-points, 7 steps) to 4.7 min (96 atoms, 18 k-points, 6 steps) on 16 vCPUs (AMD EPYC), summing to 25 min.", "r²SCAN single point with band energies, 4 runs: from 20 s (32 atoms, 24 k-points, bands at 1 k-point) to 5.0 min (96 atoms, 28 k-points, bands at 17 k-points, cell with vacuum) on 16 vCPUs (AMD EPYC), summing to 8.0 min.", "HSE06 single point with band energies (32 atoms, 18 k-points, bands at 4 k-points): 61 s on 32 vCPUs (AMD EPYC).", "HSE06 single point, 5 runs (cell with vacuum): from 7.3 min (32 atoms, 9 k-points) to 52 min (64 atoms, 6 k-points) on 16 vCPUs (AMD EPYC), summing to 2.5 h.", "Together these used 69 vCPU-hours.", "These runs were for 5 cuts of its faces together."]}}